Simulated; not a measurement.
{"formula": "CrSnSe3", "space_group": "R-3", "property": "magnetic ground state among collinear orders", "method": {"name": "r²SCAN", "program": "dft", "known_error": "On metals of V to Ni other than oxides and halides in our tests, it told rightly whether a magnet has a net moment or is an antiferromagnet in 82 of 96, made strong magnets' net moments 14% too large on average, and gave moments to 13 of 22 that have no magnetic order. Its competing phases and elements may have used any of our builds. Put on one zero, their energies agreed within 0.13 meV per atom in nine of ten, but about one magnetic run in fifty ended in another state."}, "notes": ["The moments are spins alone, and a site's is that within a sphere whose radius is about 0.4 of its atom's shortest bond.", "The values with spin–orbit coupling rest on a further run, with no atom moved and the spins started along c. All the others leave it out.", "The polarisation is averaged over about 0.1 eV.", "Moments that are too large can reverse the polarisation's sign, as they do in iron.", "In our tests r²SCAN made most magnetic metals' net moments too large, a few by over half. A weak moment can be several times too large, and even a large one may not be real.", "Without a U, r²SCAN can turn an insulating sulfide or selenide with moments into a metal, as r²SCAN did GaV₄S₈ in our tests, though most such metals had no gap in HSE06 either."], "caution": "Some of these results are doubtful; see the notes after them.", "values": {"magnetic_order": "ferromagnetic", "kind_of_order_is_decided_in_this_method": true, "net_moment_μB_per_formula_unit": 2.45, "magnetisation_T": 0.24, "site_moments_μB": {"Cr": 2.8, "Sn": -0.06, "Se": -0.14}, "spin_polarisation_at_fermi_level_percent": 29, "with_spin_orbit": {"sizes_of_spin_moments_μB": {"Cr": 2.79}, "net_spin_moment_μB_per_formula_unit": 2.42}, "without_it_on_the_same_k_points": {"sizes_of_spin_moments_μB": {"Cr": 2.79}, "net_spin_moment_μB_per_formula_unit": 2.42}, "list_of_orders": [{"order": "parallel spins", "energy_meV_per_magnetic_atom": 0}, {"order": "spins opposed in none of the Cr–Cr pairs at 3.86 Å and half at 5.90 Å", "energy_meV_per_magnetic_atom": 11.6}, {"order": "spins opposed in none of the Cr–Cr pairs at 3.86 Å and all at 5.90 Å", "energy_meV_per_magnetic_atom": 20}, {"order": "spins opposed in 1/3 of the Cr–Cr pairs at 3.86 Å and all at 5.90 Å", "energy_meV_per_magnetic_atom": 33}, {"order": "spins opposed in all of the Cr–Cr pairs at 3.86 Å and all at 5.90 Å", "energy_meV_per_magnetic_atom": 105}]}, "structure": {"cell": {"a": 6.661, "c": 18.547}, "sites": [["Cr", "6c", 0, 0, 0.1591], ["Sn", "6c", 0, 0, 0.3623], ["Se", "18f", 0.0177, 0.386, 0.4232]], "relaxed_in": "r²SCAN", "starting_structure": "a calculated one from the Alexandria database"}, "ground_state": {"method": "r²SCAN", "program": "dft", "energy_above_hull_meV_per_atom": 87}, "notes_on_the_results": {"notes": ["By their coarse meshes of k-points, the list's energies can be several meV off.", "This is the lowest state found from ten collinear starts. The list's distances and energies, per Cr, are from rougher runs with fewer k-points, on the structure relaxed from parallel spins. With the two compared states relaxed and with the full k-points, the best other state of short period (spins opposed in none of the pairs at 3.86 Å and all at 5.90 Å) lies 13.6 meV per Cr higher. An order that turns over less often, as with two layers up and two down, or unevenly, as with one spin in four, lies closer to parallel spins, at +9.2 meV per Cr with the full k-points, but isn't counted as the best other state. The list leaves out further states, from +48 up."]}}